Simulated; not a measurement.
{"formula": "MgFe2O4", "space_group": "P4_122", "property": "effective masses", "method": {"name": "r²SCAN+U without spin–orbit coupling or phonons, as the bare bands' conductivity masses, averaged over each edge's carriers at 300 K", "program": "The DFT code and BoltzTraP2 26.3.1"}, "notes": ["A carrier's mass is the harmonic mean over directions.", "The distance to the next band is the least at one k-point, among the states within 0.1 eV of the edge.", "A density-of-states mass is that of one band with both spins which would hold as many carriers.", "The moments are held in their order, which a real crystal may have lost at 300 K. Another order, even of nearly the same energy, can halve or double a heavy mass.", "These masses can depend strongly on the U, and with the same U two codes differed by a quarter in one of our tests. Real carriers in such a crystal may hop as small polarons, which are left out.", "Coordinates of k are in the reciprocal axes of the conventional cell.", "The remaining notes are on the crystal's structure and ground state.", "In our tests on oxides, the gap in r²SCAN with a U missed measured ones by 0.5 eV on average, and was about as often too wide as too narrow.", "r²SCAN+U can choose the wrong magnetic order, or give one to a crystal that really has none."], "caution": "Some of these results are doubtful; see the notes after them.", "structure": {"cell": {"a": 5.926, "c": 8.375}, "sites": [["Mg", "4a", 0, 0.2476, 0], ["Fe", "4b", 0.5, 0.2443, 0], ["Fe", "4c", 0.2502, 0.2502, 0.375], ["O", "8d", 0.0137, 0.2563, 0.7525], ["O", "8d", 0.2556, 0.4891, 0.9913]], "relaxed_in": "r²SCAN+U (U = 2.5 eV on Fe)", "starting_structure": "a calculated one from the Open Quantum Materials Database"}, "values": {"electron_mass_mₑ": 5.9, "electron_masses_by_direction_mₑ": {"in the ab plane": 9.5, "along c": 3.4}, "electron_density_of_states_mass_mₑ": 3.2, "effective_density_of_conduction_states_at_300_K_per_cm3": 1.5e+20, "conduction_bottom_at": "Γ", "distance_to_the_next_conduction_band_of_its_spin_eV": 0.06, "distance_to_the_conduction_bottom_of_the_other_spin_eV": 0.31, "hole_mass_mₑ": 4.3, "hole_masses_by_direction_mₑ": {"in the ab plane": 3.8, "along c": 5.8}, "hole_density_of_states_mass_mₑ": 4.1, "effective_density_of_valence_states_at_300_K_per_cm3": 2.1e+20, "valence_top_at": "near k = (0, 0, 0.07)", "distance_to_the_next_valence_band_of_its_spin_eV": 0.0, "distance_to_the_valence_top_of_the_other_spin_eV": 0.24}, "ground_state": {"method": "r²SCAN+U", "program": "dft", "energy_above_hull_meV_per_atom": 0, "magnetic_order": "ferrimagnetic"}, "notes_on_the_results": {"on_the_method": {"known_error": "We have no test on magnets or on bands as narrow as its electrons' and holes', whose masses depend strongly on the functional and the U, and whose real carriers often hop as small polarons."}}, "run_times": {"this_property": ["r²SCAN+U single point with band energies, 5 runs (28 atoms, 150 k-points, spin-polarised): from 17 s (bands at 30 k-points) to 5.9 min (bands at 320 k-points) on 16 vCPUs, summing to 13 min.", "BoltzTraP2, band interpolation and Boltzmann transport (28 atoms, 23 bands, 263 irreducible k-points): 6 s on 4 vCPUs (AMD EPYC).", "Together these used 3.5 vCPU-hours."]}}